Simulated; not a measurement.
{"formula": "LaBiSe3", "space_group": "Pnma", "property": "effective masses", "method": {"name": "r²SCAN+rVV10 without spin–orbit coupling or phonons, as the bare bands' conductivity masses, averaged over each edge's carriers at 300 K", "program": "The DFT code and BoltzTraP2 26.3.1", "known_error": "Without spin–orbit coupling, masses in compounds of Tl, Pb, Bi, Po or At can be far off, and in our tests on two lead chalcogenides were about four times the measured ones or more."}, "notes": ["A carrier's mass is the harmonic mean over directions.", "The distance to the next band is the least at one k-point, among the states within 0.1 eV of the edge.", "Spin–orbit coupling on its heavy atoms can change the masses markedly.", "Coordinates of k are in the reciprocal axes of the conventional cell.", "The remaining notes are on the crystal's structure and ground state.", "Without spin–orbit coupling, the gap in r²SCAN+rVV10 of a compound of Pb, Bi or Po can be far wider than the real one, as it is in PbTe and Bi₂Te₃.", "With spin–orbit coupling a gap in r²SCAN+rVV10 is usually too narrow, so it needn't be nearer the real one than the gap without."], "caution": "Some of these results are doubtful; see the notes after them.", "values": {"electron_mass_mₑ": 1.1, "electron_masses_by_direction_mₑ": {"along b": 0.67, "along c": 1.2, "along a": 2.4}, "electron_density_of_states_mass_mₑ": 1.8, "effective_density_of_conduction_states_at_300_K_per_cm3": 5.9e+19, "conduction_bottom_at": "near k = (0, 0, 0.39)", "distance_to_the_next_conduction_band_eV": 0.0, "hole_mass_mₑ": 0.76, "hole_masses_by_direction_mₑ": {"along a": 0.53, "along b": 0.83, "along c": 1.2}, "hole_density_of_states_mass_mₑ": 1.5, "effective_density_of_valence_states_at_300_K_per_cm3": 4.7e+19, "valence_top_at": "near k = (0.33, 0, 0)", "distance_to_the_next_valence_band_eV": 0.0}, "structure": {"cell": {"a": 8.023, "b": 4.188, "c": 16.242}, "sites": [["La", "4c", 0.1319, 0.25, 0.1987], ["Bi", "4c", 0.2806, 0.25, 0.9547], ["Se", "4c", 0.0039, 0.25, 0.3933], ["Se", "4c", 0.1559, 0.25, 0.7818], ["Se", "4c", 0.3742, 0.25, 0.5643]], "relaxed_in": "r²SCAN+rVV10", "starting_structure": "a calculated one from the Alexandria database"}, "ground_state": {"method": "r²SCAN+rVV10", "program": "dft", "energy_above_hull_meV_per_atom": 22, "magnetic_order": "none"}, "notes_on_the_results": {"notes": ["HSE06 puts the valence top at Γ, so the holes' masses may differ from these.", "The remaining notes are on the crystal's structure and ground state.", "The ground state's band edges weren't searched for again with spin–orbit coupling, so its gap with that may be too wide."]}, "run_times": {"this_property": ["r²SCAN+rVV10 single point with band energies, 6 runs (20 atoms, 16 k-points): from 18 s (bands at 28 k-points) to 82 s (bands at 126 k-points) on 16 vCPUs, summing to 4.7 min.", "r²SCAN+rVV10 single point with band energies (20 atoms, 16 k-points, bands at 2 k-points): 21 s on 4 vCPUs (Intel Xeon).", "BoltzTraP2, band interpolation and Boltzmann transport (20 atoms, 8 bands, 622 irreducible k-points): 13 s on 4 vCPUs (AMD EPYC).", "Together these used 78 vCPU-minutes."]}}